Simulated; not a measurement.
{"formula": "Pb4HgCl8", "space_group": "C2/m", "property": "Bader charges", "method": {"name": "r²SCAN+rVV10, with Bader's analysis of the density", "program": "our DFT code", "known_error": "In our tests on over 100 crystals, our DFT code's and VASP's mean charges of an element differed by 0.01 e in the median, and by about 0.3 e at most, in perchlorates, where our DFT code's match a calculation with all the electrons."}, "notes": ["A Bader charge is not an oxidation state: in a salt it's usually smaller, and in an alloy it also counts how the atoms share the space.", "Our own script averages the atoms' charges, and gives any maximum of the density on a bond between two like atoms of a non-metal or metalloid to those atoms.", "The values leave out spin–orbit coupling.", "The remaining notes are on the crystal's structure and ground state.", "Without spin–orbit coupling, the gap in r²SCAN+rVV10 of a halide of Tl or Pb is typically about 10% too narrow.", "With spin–orbit coupling a gap in r²SCAN+rVV10 is usually too narrow, so it needn't be nearer the real one than the gap without."], "caution": "The crystal's structure or ground state is in some doubt; see the notes after the results.", "values": {"mean_charges_e": {"Pb": 1.33, "Hg": 0.07, "Cl": -0.67}, "mean_basin_volumes_Å3": {"Pb": 24.2, "Hg": 40.4, "Cl": 32.0}}, "structure": {"cell": {"a": 22.122, "b": 4.376, "c": 12.438, "beta": 137.53}, "sites": [["Pb", "4i", 0.1286, 0, 0.3956], ["Pb", "4i", 0.3693, 0, 0.2058], ["Hg", "2a", 0, 0, 0], ["Cl", "4i", 0.0675, 0, 0.8395], ["Cl", "4i", 0.2453, 0, 0.8735], ["Cl", "4i", 0.3187, 0, 0.6805], ["Cl", "4i", 0.4044, 0, 0.4968]], "relaxed_in": "r²SCAN+rVV10", "starting_structure": "a calculated one from the Alexandria database"}, "ground_state": {"method": "r²SCAN+rVV10", "program": "our DFT code", "energy_above_hull_meV_per_atom": 105, "magnetic_order": "none"}, "notes_on_the_results": {"notes": ["The basins leave out 3% of the cell, where the density is under 0.001 electrons per bohr³.", "The remaining notes are on the crystal's structure and ground state.", "The crystal's relaxation moved far from the starting structure."]}, "run_times": {"this_property": ["Our DFT code, r²SCAN+rVV10 single point with Bader charges (13 atoms, 108 k-points): 20 s on 16 vCPUs (Intel Xeon)."]}}